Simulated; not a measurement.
{"formula": "CeRu3B2", "space_group": "P6/mmm", "property": "Bader charges", "method": {"name": "r²SCAN, with Bader's analysis of the density", "program": "our DFT code", "known_error": "In our tests on over 100 crystals, our DFT code's and VASP's mean charges of an element differed by 0.01 e in the median, and by about 0.3 e at most, in perchlorates, where our DFT code's match a calculation with all the electrons."}, "notes": ["A Bader charge is not an oxidation state: in a salt it's usually smaller, and in an alloy it also counts how the atoms share the space.", "Our own script averages the atoms' charges, and gives any maximum of the density on a bond between two like atoms of a non-metal or metalloid to those atoms.", "Electrons between the atoms, as in an electride, count as an atom's unless the density has a maximum there.", "The remaining notes are on the crystal's structure and ground state.", "r²SCAN leaves the 4f electron of trivalent Ce at the Fermi level, which can make an insulator a metal. A partly filled 4f shell has several states in r²SCAN, and a calculation can end in one that is up to 0.1 eV per atom above the lowest."], "values": {"mean_charges_e": {"Ce": 1.39, "Ru": -0.26, "B": -0.3}, "mean_basin_volumes_Å3": {"Ce": 17.6, "Ru": 15.2, "B": 7.8}}, "structure": {"cell": {"a": 5.511, "c": 2.998}, "sites": [["Ce", "1a", 0, 0, 0], ["Ru", "3g", 0.5, 0, 0.5], ["B", "2c", "1/3", "2/3", 0]], "relaxed_in": "r²SCAN", "starting_structure": "a measured one from the Crystallography Open Database"}, "ground_state": {"method": "r²SCAN", "program": "our DFT code", "energy_above_hull_meV_per_atom": 0, "magnetic_order": "none"}, "run_times": {"this_property": ["Our DFT code, r²SCAN single point with Bader charges (6 atoms, 1,377 k-points): 30 s on 4 vCPUs (AMD EPYC)."]}}